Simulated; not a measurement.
{"formula": "HfZr2Ni4Bi2Sb2", "space_group": "I-42m", "property": "lattice thermal conductivity", "of": {"temperature_K": 600}, "method": {"name": "the phonons' Boltzmann equation with three-phonon, four-phonon and isotope scattering, and wave-like tunnelling between branches, on forces from r²SCAN", "program": "The DFT code, phono3py 4.13 and FourPhonon 1.3, with our own scripts for the force constants", "known_error": "In our test of r²SCAN near 300 K on 44 crystals that are bonded in three dimensions, it lay typically 13% above single crystals' measured values and 50% above polycrystals', and one in ten was off by a factor of 2."}, "notes": ["Hf and Zr are ordered here on sites with like surroundings, over which a real sample may mix them at random. The conductivity is the ordered model's. Scattering by disorder is left out, so the disordered alloy's may be several times lower, above all where it mixes unlike masses.", "The conductivity is a mean over directions, for the perfect lattice as it is at 0 K, whether or not that survives to this temperature.", "The force constants were fitted to the forces in 126 randomly displaced supercells, with Born charges found by perturbation theory with r²SCAN.", "The strongest bonds set the cubic forces' share, which says little of a loosely held atom.", "The carriers' medians are weighted by the heat that each mode carries, and that of the free path needn't be the product of the other two. These medians follow whichever modes still carry the heat, so more scattering can raise them.", "Branches are counted from the lowest at each wavevector.", "The phonons' mesh has 810 wavevectors, and a listed mode's share of the heat is that of all its equivalent wavevectors together. The modes nearest Γ also stand for the longer waves that the mesh misses, so their shares, and those of the lowest frequencies, depend on the mesh.", "Tunnelling between branches is in the conductivity, and is left out of the shares of the heat and of the medians.", "Wavevectors q are in the reciprocal axes of the conventional cell.", "The vibrations are calculated without spin–orbit coupling, which can shift them with such heavy atoms.", "The remaining notes are on the crystal's structure and ground state.", "Without spin–orbit coupling, the gap in r²SCAN of a compound of Pb, Bi or Po can be far wider than the real one, as it is in PbTe and Bi₂Te₃."], "structure": {"cell": {"a": 6.109, "c": 12.193}, "sites": [["Hf", "2a", 0, 0, 0], ["Zr", "4d", 0, 0.5, 0.25], ["Ni", "8i", 0.2371, 0.2371, 0.1327], ["Bi", "4c", 0, 0.5, 0], ["Sb", "4e", 0, 0, 0.2616]], "relaxed_in": "r²SCAN", "starting_structure": "a calculated one from the Open Quantum Materials Database"}, "values": {"conductivity_W_per_m_K": 3.0, "conductivity_by_axis_W_per_m_K": {"a": 3.1, "b": 3.1, "c": 2.7}, "isotopically_pure_conductivity_W_per_m_K": 3.0, "conductivity_in_100_nm_grains_W_per_m_K": 2.0, "conductivity_by_axis_within_one_100_nm_grain_W_per_m_K": {"a": 2.1, "b": 2.1, "c": 1.7}, "frequency_below_which_heat_is_carried_in_100_nm_grains_cm-1": {"50%": 54, "90%": 134}, "percent_of_heat_by_the_lowest_three_branches_in_100_nm_grains": 69, "lattice_thermal_diffusivity_mm2_per_s": 1.5, "isochoric_heat_capacity_MJ_per_m3_K": 1.97, "heat_carriers": {"median_free_path_nm": 40, "median_speed_km_per_s": 2.4, "median_lifetime_ps": 15, "percent_of_heat_capacity_that_carries_half_the_heat": 0.68}, "frequency_below_which_heat_is_carried_cm-1": {"50%": 43, "90%": 117}, "percent_of_heat_by_frequency_cm-1": {"0 to 20": 7, "20 to 40": 40, "40 to 60": 25, "60 to 80": 7, "80 to 100": 7, "100 to 120": 4, "120 to 140": 3, "140 to 160": 3, "over 160": 3}, "percent_of_heat_by_branch": {"1": 23, "2": 26, "3": 29, "4": 2, "5": 3, "6": 2, "7 to 33": 14}, "modes_that_carry_the_most_heat": [{"branch": 3, "at": "q = (1/9, 0, 0)", "equivalent_wavevectors": 4, "frequency_cm-1": 28, "speed_km_per_s": 4.5, "lifetime_ps": 43, "percent_of_heat": 5.4}, {"branch": 3, "at": "q = (1/9, 0, 1/5)", "equivalent_wavevectors": 8, "frequency_cm-1": 36, "speed_km_per_s": 4.3, "lifetime_ps": 24, "percent_of_heat": 4.4}, {"branch": 3, "at": "q = (0, 0, 1/5)", "equivalent_wavevectors": 2, "frequency_cm-1": 25, "speed_km_per_s": 4.5, "lifetime_ps": 61, "percent_of_heat": 3.4}, {"branch": 2, "at": "q = (1/9, 0, 1/5)", "equivalent_wavevectors": 8, "frequency_cm-1": 22, "speed_km_per_s": 2.7, "lifetime_ps": 45, "percent_of_heat": 3.2}, {"branch": 2, "at": "q = (1/9, 0, 0)", "equivalent_wavevectors": 4, "frequency_cm-1": 16, "speed_km_per_s": 2.6, "lifetime_ps": 79, "percent_of_heat": 3.2}, {"branch": 1, "at": "q = (1/9, 0, 1/5)", "equivalent_wavevectors": 8, "frequency_cm-1": 21, "speed_km_per_s": 2.5, "lifetime_ps": 49, "percent_of_heat": 3.1}, {"branch": 3, "at": "q = (1/9, 1/9, 1/5)", "equivalent_wavevectors": 8, "frequency_cm-1": 45, "speed_km_per_s": 4.1, "lifetime_ps": 20, "percent_of_heat": 3.0}, {"branch": 3, "at": "q = (1/9, 1/9, 0)", "equivalent_wavevectors": 4, "frequency_cm-1": 39, "speed_km_per_s": 4.2, "lifetime_ps": 26, "percent_of_heat": 2.3}], "heat_capacity_weighted_anharmonic_linewidth_percent_of_frequency": 1.6, "cubic_forces_at_classical_thermal_displacements_percent_of_harmonic": 19, "four_phonon_percent_of_heat_carrying_phonons_scattering": 5, "tunnelling_percent_of_conductivity": 6}, "ground_state": {"method": "r²SCAN", "program": "dft", "energy_above_hull_meV_per_atom": 0, "magnetic_order": "none"}, "notes_on_the_results": {"notes": ["The conductivity would be 5% higher without four-phonon scattering, and unchanged in the relaxation-time approximation.", "Our own correction for the longest sound waves, which phono3py's mesh samples poorly, gives 13% of the conductivity.", "The grains' walls are taken to scatter every phonon. The conductivity in grains includes 0.17 W/(m K) of tunnelling, which was calculated again with the walls' scattering added to the modes' widths. The values by axis within one grain include tunnelling.", "Tunnelling isn't calculated again for the mean values without four-phonon scattering and with one isotope of each element, but is held at 0.17 W/(m K).", "By the fitted force constants, the lowest optical mode at Γ is 74 cm⁻¹, moving the atoms mostly perpendicular to c, with 84% of its kinetic energy on Bi; and the lowest mode of the waves that double the cell, at q = (1/2, 1/2, 0), is 53 cm⁻¹, moving the atoms mostly perpendicular to c, with 91% of its kinetic energy on Bi. A mode can be low because its atoms are heavy, so these shares needn't show which atom is held most loosely.", "A separate calculation of its harmonic spectrum, by frozen waves, found no imaginary mode at its own wavevectors."]}, "run_times": {"this_property": ["Drawing of randomly displaced supercells: 1 s on 4 vCPUs (AMD EPYC).", "r²SCAN single point, 102 runs: from 11 s (44 atoms, 2×2×2 k-mesh) to 47 s (55 atoms, 16 k-points) on 16 vCPUs, summing to 37 min.", "r²SCAN single point, 28 runs (33 atoms): from 28 s (9 k-points) to 44 s (12 k-points) on 4 vCPUs (AMD EPYC), summing to 17 min.", "r²SCAN DFPT permittivity and Born charges with their ground state (11 atoms, 5×5×5 k-mesh, further k-points of its own for the field's response): 36 s on 16 vCPUs (AMD EPYC).", "phono3py and FourPhonon, phonon Boltzmann transport with three-phonon scattering and randomly sampled four-phonon processes, after a fit of force constants to given forces (11 atoms, 810 three-phonon q-points): 2.8 min on 16 vCPUs (AMD EPYC).", "Together these used 12 vCPU-hours."]}}